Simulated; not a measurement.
{"series": "Ions by the loss of NMe2 from Sn(NMe2)ₙ, in the gas", "what_changes": "the number of NMe2 ligands, n", "about": "These values are gathered from the members' own records, and the series may have further members that aren't given here. A pair of members is compared in the methods that have both. The methods disagree on it if two put it in opposite orders, each by more than any stated margin, and it's otherwise too close to tell if one is within that margin. Signs are counted likewise. A percentage is null where the mean size is within the margin. Agreement between methods doesn't show that they're right.", "quantities": [{"quantity": "the threshold at 0 K of dissociative attachment, with the electron on what is lost, in eV", "methods_and_checks": ["A threshold is the least energy that an electron has to bring for the parts at rest, with no barrier or resonance calculated, and a negative one means that the step gives out energy. Single points in PySCF, in a triple-zeta basis with diffuse functions (quadruple zeta for CCSD(T)), on ωB97X-D3(BJ) structures, with a shared spin–orbit shift and, unless the value is vertical, zero-point energy. A member may never have been made. Each ion has the lowest form that any start reached. Other isomers weren't searched for, and may lie lower. Thresholds of attachment aren't checked against measurements."], "members": [{"member": "e⁻ + Sn(NMe2) → Sn + NMe2⁻", "note": "One determinant may give only part of the spin–orbit lowering of the free Sn, so thresholds that produce it may be too high.", "ωB97M-V": 2.0, "PBE0-D3(BJ)": 2.05, "r²SCAN-D4": 2.04, "B2GP-PLYP-D3(BJ)": 2.15, "CCSD(T)": 2.07}, {"member": "e⁻ + Sn(NMe2)2 → Sn(NMe2) + NMe2⁻", "ωB97M-V": 2.05, "PBE0-D3(BJ)": 2.01, "r²SCAN-D4": 1.94, "B2GP-PLYP-D3(BJ)": 2.11, "CCSD(T)": 2.11}, {"member": "e⁻ + Sn(NMe2)3 → Sn(NMe2)2 + NMe2⁻", "ωB97M-V": 0.31, "PBE0-D3(BJ)": 0.41, "r²SCAN-D4": 0.42, "B2GP-PLYP-D3(BJ)": 0.32}, {"member": "e⁻ + Sn(NMe2)4 → Sn(NMe2)3 + NMe2⁻", "ωB97M-V": 1.96, "PBE0-D3(BJ)": 1.77, "r²SCAN-D4": 1.47, "B2GP-PLYP-D3(BJ)": 1.93}], "agreement": {"margin": 0.05, "all methods": {"on_each_member's_sign": {"agree": 4, "disagree": 0}, "on_each_pair's_order": {"agree": 4, "disagree": 0, "too_close_to_tell": 2}}, "PBE0-D3(BJ) against ωB97M-V": {"on_each_member's_sign": {"agree": 4, "disagree": 0}, "on_each_pair's_order": {"agree": 4, "disagree": 0, "too_close_to_tell": 2}, "mean_difference": -0.02, "mean_absolute_difference_as_percent_of_the_mean_size": 6.0, "mean_absolute_difference_in_changes_between_members_as_percent_of_their_mean_size": 18.3}, "r²SCAN-D4 against ωB97M-V": {"on_each_member's_sign": {"agree": 4, "disagree": 0}, "on_each_pair's_order": {"agree": 4, "disagree": 0, "too_close_to_tell": 2}, "mean_difference": -0.112, "mean_absolute_difference_as_percent_of_the_mean_size": 11.9, "mean_absolute_difference_in_changes_between_members_as_percent_of_their_mean_size": 37.1}, "B2GP-PLYP-D3(BJ) against ωB97M-V": {"on_each_member's_sign": {"agree": 4, "disagree": 0}, "on_each_pair's_order": {"agree": 4, "disagree": 0, "too_close_to_tell": 2}, "mean_difference": 0.0475, "mean_absolute_difference_as_percent_of_the_mean_size": 4.0, "mean_absolute_difference_in_changes_between_members_as_percent_of_their_mean_size": 11.2}, "CCSD(T) against ωB97M-V": {"on_each_member's_sign": {"agree": 2, "disagree": 0}, "on_each_pair's_order": {"agree": 0, "disagree": 0, "too_close_to_tell": 1}, "mean_difference": 0.065, "mean_absolute_difference_as_percent_of_the_mean_size": 3.2, "mean_absolute_difference_in_changes_between_members_as_percent_of_their_mean_size": null}}}, {"quantity": "the threshold at 0 K of dissociative ionisation, in eV", "methods_and_checks": ["A threshold is the least energy that an electron has to bring for the parts at rest, with no barrier or resonance calculated, and a negative one means that the step gives out energy. Single points in PySCF, in a triple-zeta basis with diffuse functions (quadruple zeta for CCSD(T)), on ωB97X-D3(BJ) structures, with a shared spin–orbit shift and, unless the value is vertical, zero-point energy. A member may never have been made. Each ion has the lowest form that any start reached. Other isomers weren't searched for, and may lie lower. The check that follows covers only the members that are marked as within it. On 16 measured thresholds of dissociative ionisation (of halomethanes, three hydrides and three carbonyls), ωB97M-V is off by a mean of 0.25 eV (2.1%), which passes the limit of 3% that was set beforehand, as do its trends."], "members": [{"member": "e⁻ + Sn(NMe2) → Sn⁺ + NMe2 + 2 e⁻", "ωB97M-V": 9.51, "PBE0-D3(BJ)": 9.6, "r²SCAN-D4": 9.69, "B2GP-PLYP-D3(BJ)": 9.67, "CCSD(T)": 9.71}, {"member": "e⁻ + Sn(NMe2)2 → Sn(NMe2)⁺ + NMe2 + 2 e⁻", "ωB97M-V": 8.84, "PBE0-D3(BJ)": 8.76, "r²SCAN-D4": 8.75, "B2GP-PLYP-D3(BJ)": 8.82, "CCSD(T)": 8.93}, {"member": "e⁻ + Sn(NMe2)3 → Sn(NMe2)2⁺ + NMe2 + 2 e⁻", "ωB97M-V": 7.9, "PBE0-D3(BJ)": 7.77, "r²SCAN-D4": 7.72, "B2GP-PLYP-D3(BJ)": 7.85}, {"member": "e⁻ + Sn(NMe2)4 → Sn(NMe2)3⁺ + NMe2 + 2 e⁻", "ωB97M-V": 8.7, "PBE0-D3(BJ)": 8.5, "r²SCAN-D4": 8.39, "B2GP-PLYP-D3(BJ)": 8.62}], "agreement": {"margin": 0.05, "all methods": {"on_each_member's_sign": {"agree": 4, "disagree": 0}, "on_each_pair's_order": {"agree": 6, "disagree": 0}}, "PBE0-D3(BJ) against ωB97M-V": {"on_each_member's_sign": {"agree": 4, "disagree": 0}, "on_each_pair's_order": {"agree": 6, "disagree": 0}, "mean_difference": -0.08, "mean_absolute_difference_as_percent_of_the_mean_size": 1.4, "mean_absolute_difference_in_changes_between_members_as_percent_of_their_mean_size": 18.5}, "r²SCAN-D4 against ωB97M-V": {"on_each_member's_sign": {"agree": 4, "disagree": 0}, "on_each_pair's_order": {"agree": 6, "disagree": 0}, "mean_difference": -0.1, "mean_absolute_difference_as_percent_of_the_mean_size": 2.2, "mean_absolute_difference_in_changes_between_members_as_percent_of_their_mean_size": 31.4}, "B2GP-PLYP-D3(BJ) against ωB97M-V": {"on_each_member's_sign": {"agree": 4, "disagree": 0}, "on_each_pair's_order": {"agree": 6, "disagree": 0}, "mean_difference": 0.0025, "mean_absolute_difference_as_percent_of_the_mean_size": 0.9, "mean_absolute_difference_in_changes_between_members_as_percent_of_their_mean_size": 15.1}, "CCSD(T) against ωB97M-V": {"on_each_member's_sign": {"agree": 2, "disagree": 0}, "on_each_pair's_order": {"agree": 1, "disagree": 0}, "mean_difference": 0.145, "mean_absolute_difference_as_percent_of_the_mean_size": 1.6, "mean_absolute_difference_in_changes_between_members_as_percent_of_their_mean_size": 16.4}}}, {"quantity": "the threshold at 0 K of dissociative attachment, with the electron on what remains, in eV", "methods_and_checks": ["A threshold is the least energy that an electron has to bring for the parts at rest, with no barrier or resonance calculated, and a negative one means that the step gives out energy. Single points in PySCF, in a triple-zeta basis with diffuse functions (quadruple zeta for CCSD(T)), on ωB97X-D3(BJ) structures, with a shared spin–orbit shift and, unless the value is vertical, zero-point energy. A member may never have been made. Each ion has the lowest form that any start reached. Other isomers weren't searched for, and may lie lower. Thresholds of attachment aren't checked against measurements."], "members": [{"member": "e⁻ + Sn(NMe2) → Sn⁻ + NMe2", "ωB97M-V": 1.36, "PBE0-D3(BJ)": 1.2, "r²SCAN-D4": 1.08, "B2GP-PLYP-D3(BJ)": 1.49, "CCSD(T)": 1.34}, {"member": "e⁻ + Sn(NMe2)2 → Sn(NMe2)⁻ + NMe2", "ωB97M-V": 1.89, "PBE0-D3(BJ)": 1.7, "r²SCAN-D4": 1.58, "B2GP-PLYP-D3(BJ)": 1.99, "CCSD(T)": 1.96}, {"member": "e⁻ + Sn(NMe2)3 → Sn(NMe2)2⁻ + NMe2", "ωB97M-V": 0.32, "PBE0-D3(BJ)": 0.31, "r²SCAN-D4": 0.28, "B2GP-PLYP-D3(BJ)": 0.39}, {"member": "e⁻ + Sn(NMe2)4 → Sn(NMe2)3⁻ + NMe2", "ωB97M-V": 0.12, "PBE0-D3(BJ)": 0.05, "r²SCAN-D4": -0.19, "B2GP-PLYP-D3(BJ)": 0.18}], "agreement": {"margin": 0.05, "all methods": {"on_each_member's_sign": {"agree": 3, "disagree": 1}, "on_each_pair's_order": {"agree": 6, "disagree": 0}}, "PBE0-D3(BJ) against ωB97M-V": {"on_each_member's_sign": {"agree": 3, "disagree": 0, "too_close_to_tell": 1}, "on_each_pair's_order": {"agree": 6, "disagree": 0}, "mean_difference": -0.108, "mean_absolute_difference_as_percent_of_the_mean_size": 11.7, "mean_absolute_difference_in_changes_between_members_as_percent_of_their_mean_size": 9.9}, "r²SCAN-D4 against ωB97M-V": {"on_each_member's_sign": {"agree": 3, "disagree": 1}, "on_each_pair's_order": {"agree": 6, "disagree": 0}, "mean_difference": -0.235, "mean_absolute_difference_as_percent_of_the_mean_size": 25.5, "mean_absolute_difference_in_changes_between_members_as_percent_of_their_mean_size": 13.2}, "B2GP-PLYP-D3(BJ) against ωB97M-V": {"on_each_member's_sign": {"agree": 4, "disagree": 0}, "on_each_pair's_order": {"agree": 6, "disagree": 0}, "mean_difference": 0.09, "mean_absolute_difference_as_percent_of_the_mean_size": 9.8, "mean_absolute_difference_in_changes_between_members_as_percent_of_their_mean_size": 3.8}, "CCSD(T) against ωB97M-V": {"on_each_member's_sign": {"agree": 2, "disagree": 0}, "on_each_pair's_order": {"agree": 1, "disagree": 0}, "mean_difference": 0.025, "mean_absolute_difference_as_percent_of_the_mean_size": 2.8, "mean_absolute_difference_in_changes_between_members_as_percent_of_their_mean_size": 17.0}}}]}